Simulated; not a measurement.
{"formula": "TaIr2", "space_group": "Cmmm", "property": "relaxed structure and formation energy", "method": {"name": "r²SCAN", "program": "dft", "known_error": "On alloys and other crystals with few anions or none in our tests, it missed measured formation enthalpies by 0.05 eV per atom and volumes by 1.5% on average. Its competing phases and elements may have used one too. Put on one zero, their energies agreed within 0.13 meV per atom in nine of ten, but about one magnetic run in fifty ended in another state."}, "notes": ["A learned potential took the relaxation's first steps, and DFT finished it. No distortion of lower symmetry was looked for, except any that an order of spins or orbitals brings, so the crystal may be unstable against one.", "The values with spin–orbit coupling rest on a further run, with no atom moved. All the others leave it out.", "The hull is built from a list of measured and predicted phases of these elements, in the same method. Most of those were relaxed by a learned potential and then loosely by DFT, which in a few left the potential's cell as it was.", "In our tests the cohesive energies of 22 transition metals missed by 0.4 eV per atom on average, and a compound carries its elements' errors in proportion.", "The states at the Fermi level are averaged over about 0.1 eV.", "A label such as Ir1 counts that element's sites, in the structure's order.", "The formation energy is relative to bcc Ta and fcc Ir."], "values": {"formation_energy_eV_per_atom": -0.723, "energy_above_hull_meV_per_atom": 0, "cohesive_energy_eV_per_atom": 8.12, "band_gap_eV": 0.0, "states_at_fermi_level_per_eV_per_atom": 0.42, "unenhanced_sommerfeld_coefficient_mJ_per_K2_per_mol_of_atoms": 0.98, "density_g_per_cm3": 20.57, "volume_Å3_per_atom": 15.22, "magnetic_order": "none", "formation_energy_with_spin_orbit_eV_per_atom": -0.726, "band_gap_with_spin_orbit_eV": 0.0, "states_at_fermi_level_with_spin_orbit_per_eV_per_atom": 0.42, "dimensions_of_bonding": 3, "is_polar": false, "nearest_neighbours_Å": {"Ta–Ir": 2.7}, "neighbours": {"Ta": "10 Ir at 2.70 to 2.88 Å and 2 Ta at 2.98 Å [cuboctahedron]", "Ir1": "4 Ta at 2.72 Å and 8 Ir (4 at 2.75 and 4 at 2.78 Å) [cuboctahedron]", "Ir2": "4 Ta at 2.70 Å and 8 Ir (4 at 2.75 and 4 at 2.80 Å) [cuboctahedron]", "Ir3": "6 Ta (4 at 2.76 and 2 at 2.88 Å) and 6 Ir (2 at 2.78, 2 at 2.80 and 2 at 2.82 Å) [cuboctahedron]"}, "lowest_mixture_of_other_formulas": [{"formula": "TaIr3", "space_group": "Pm-3m", "share_of_atoms": 0.667, "formation_energy_eV_per_atom": -0.751, "structure_is_from": "the Materials Project"}, {"formula": "TaIr", "space_group": "Cmcm", "share_of_atoms": 0.333, "formation_energy_eV_per_atom": -0.652, "structure_is_by_analogy": true}], "energy_above_that_mixture_meV_per_atom": -4}, "structure": {"cell": {"a": 3.924, "b": 12.035, "c": 3.866}, "sites": [["Ta", "4i", 0, 0.3434, 0], ["Ir", "2a", 0, 0, 0], ["Ir", "2c", 0.5, 0, 0.5], ["Ir", "4j", 0, 0.1657, 0.5]], "relaxed_in": "r²SCAN", "before_relaxation": {"source": "a calculated one from the Open Quantum Materials Database", "space_group": "Cmmm", "cell": {"a": 3.95, "b": 12.102, "c": 3.889}, "sites": [["Ta", "4i", 0, 0.3432, 0], ["Ir", "2a", 0, 0, 0], ["Ir", "2c", 0.5, 0, 0.5], ["Ir", "4j", 0, 0.1659, 0.5]]}}, "notes_on_the_results": {"notes": ["The TaIr in the mixture lies 11 meV per atom below a measured form, which is in space group Pmma (COD 1523600).", "Another structure of this formula, one from our own calculations in space group I4_1/amd, is level with the crystal, and has nearly the same volume.", "The relaxed crystal is itself among the listed phases, one from OQMD.", "No lower state came from starting with parallel spins."]}, "run_times": {"relaxation_and_ground_state": ["The learned potential PET-MAD, first guess at the structure, which DFT may not use (6 atoms): 10 s on 4 vCPUs (Intel Xeon).", "r²SCAN single point, 3 runs (6 atoms): from 5 s (120 k-points, spin-polarised) to 9 s (324 k-points, light settings) on 4 vCPUs, summing to 20 s.", "r²SCAN single point, 2 runs (6 atoms): 7 s (324 k-points, spin-polarised, light settings) and 7 s (972 k-points) on 16 vCPUs (AMD EPYC).", "r²SCAN relaxation (6 atoms, 400 k-points, 5 steps): 8 s on 16 vCPUs (AMD EPYC).", "r²SCAN relaxation (6 atoms, 972 k-points, 4 steps): 35 s on 4 vCPUs (Intel Xeon Platinum 8259CL).", "r²SCAN single point with band energies (6 atoms, 480 k-points, bands at 375 k-points): 17 s on 16 vCPUs (AMD EPYC).", "r²SCAN single point with density of states (6 atoms, 192 k-points, 1,536-point k-mesh for the density of states): 8 s on 4 vCPUs (Intel Xeon 6975P-C).", "r²SCAN+SOC single point with density of states (6 atoms, 192 k-points, 1,536-point k-mesh for the density of states): 62 s on 4 vCPUs (Intel Xeon Platinum 8488C).", "Together these used 19 vCPU-minutes."]}}